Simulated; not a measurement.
{"formula": "YZnAsO", "space_group": "P4/nmm", "property": "relaxed structure and formation energy", "method": {"name": "r²SCAN", "program": "dft", "known_error": "On compounds other than oxides and halides in our tests, it missed measured formation enthalpies by 0.06 eV per atom and volumes by 1.6% on average. Its competing phases and elements may have used any of our builds. Put on one zero, their energies agreed within 0.13 meV per atom in nine of ten, but about one magnetic run in fifty ended in another state."}, "notes": ["A learned potential took the relaxation's first steps, and DFT finished it. No distortion of lower symmetry was looked for, except any that an order of spins or orbitals brings, so the crystal may be unstable against one.", "The hull is built from a list of measured and predicted phases of these elements, in the same method. Most of those were relaxed by a learned potential and then loosely by DFT, which in a few left the potential's cell as it was.", "In our tests the cohesive energies of 22 transition metals missed by 0.4 eV per atom on average, and a compound carries its elements' errors in proportion.", "Our list of phases has no other structure of this formula, so none was compared.", "The gap in r²SCAN is typically 20 to 30% too narrow, by our tests."], "structure": {"origin_choice": 2, "cell": {"a": 3.938, "c": 8.88}, "sites": [["Y", "2c", 0.25, 0.25, 0.3783], ["Zn", "2a", 0.75, 0.25, 0], ["As", "2c", 0.25, 0.25, 0.8197], ["O", "2b", 0.75, 0.25, 0.5]], "relaxed_in": "r²SCAN", "before_relaxation": {"source": "a calculated one from the Materials Project", "space_group": "P4/nmm", "origin_choice": 2, "cell": {"a": 3.975, "c": 8.963}, "sites": [["Y", "2c", 0.25, 0.25, 0.3783], ["Zn", "2a", 0.75, 0.25, 0], ["As", "2c", 0.25, 0.25, 0.8178], ["O", "2b", 0.75, 0.25, 0.5]]}}, "values": {"formation_energy_eV_per_atom": -2.036, "energy_above_hull_meV_per_atom": 0, "cohesive_energy_eV_per_atom": 4.86, "band_gap_eV": 1.61, "gap_is_direct": true, "least_direct_gap_eV": 1.61, "density_g_per_cm3": 5.91, "volume_Å3_per_atom": 17.22, "magnetic_order": "none", "dimensions_of_bonding": 3, "is_polar": false, "nearest_neighbours_Å": {"Y–O": 2.25, "Zn–As": 2.54}, "neighbours": {"Y": "4 O at 2.25 Å and 4 As at 3.29 Å [1 more As at 3.92 Å]", "Zn": "4 As at 2.54 Å and 4 Zn at 2.78 Å [ZnAs₄ tetrahedron, angles 102 to 113°]", "As": "4 Zn at 2.54 Å and 4 Y at 3.29 Å", "O": "4 Y at 2.25 Å"}, "shortest_distances_of_other_pairs_Å": {"Y–Y": 3.53, "Y–Zn": 3.89}, "lowest_mixture_of_other_formulas": [{"formula": "YZn3As3", "space_group": "P6_3/mmc", "share_of_atoms": 0.583, "formation_energy_eV_per_atom": -0.68, "structure_is_by_analogy": true}, {"formula": "Y2O3", "space_group": "Ia-3", "share_of_atoms": 0.417, "formation_energy_eV_per_atom": -3.871, "structure_is_from": "the Materials Project"}], "energy_above_that_mixture_meV_per_atom": -27}, "measured": ["Measured: band gap 1.9 eV (optical)."], "notes_on_the_results": {"notes": ["Through its 4 As and 4 O, Y shares faces with 4 Y, edges with 4 Y and 4 Zn, and corners with 4 Y and 8 Zn. Through its 4 As, Zn shares edges with 4 Y and 4 Zn, and corners with 8 Y and 4 Zn (Zn–As–Zn 102°).", "The formation energy is relative to hcp Y (ferromagnetic in r²SCAN, unlike the real metal; the moments lower that metal by about 40 meV per Y atom), hcp Zn, black As (not its usual form) and O₂ molecules.", "The relaxed crystal is itself among the listed phases, one from the Materials Project, and the Materials Project or the COD lists a sample in its space group.", "No moments survive from a start with parallel spins.", "The band gap is direct, at Γ. The valence bands are as high at a point near k = (0.14, 0, 0), to within 0.01 eV. Here k is in the reciprocal axes of the conventional cell."]}, "run_times": {"relaxation_and_ground_state": ["r²SCAN single point, 2 runs (8 atoms): 9 s (64 k-points, spin-polarised) and 9 s (294 k-points) on 4 vCPUs.", "r²SCAN relaxation (8 atoms, 64 k-points, 5 steps): 10 s on 4 vCPUs (AMD EPYC).", "r²SCAN single point with band energies, 2 runs (8 atoms, 64 k-points): 6 s (bands at 10 k-points) and 10 s (bands at 64 k-points) on 4 vCPUs (AMD EPYC).", "Together these used 2.9 vCPU-minutes."]}}